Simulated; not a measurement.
{"title": "A matched pair for the selective deposition of Ru: Ru(EtCp)₂, with hexyne as the inhibitor, on Ru(0001) and on TiO₂", "precursor": "Ru(EtCp)₂ [bis(ethylcyclopentadienyl)ruthenium]", "inhibitor": "hexyne [3-hexyne]", "co-reactant": "H₂ [hydrogen]", "series": ["Selective deposition: Ru(EtCp)₂ [bis(ethylcyclopentadienyl)ruthenium], after each inhibitor, on two surfaces. The first is bare Ru(0001), and the second is amorphous TiO₂ with 4.1 OH per nm²", "Selective deposition: Ru(EtCp)₂ [bis(ethylcyclopentadienyl)ruthenium], after hexyne [3-hexyne], on two surfaces. The first is bare Ru(0001), and the second is each member in turn"], "method": "Plane-wave PAW DFT, on periodic slabs. Learned potentials quenched any glass and proposed the poses and paths, and r²SCAN+rVV10 refined the lowest, so it gives the structures, bond lengths and charges. The other functionals' energies are single points on those structures, with hybrids only where the slab has a gap. A lower pose or path may exist, and only a few sorts of first reaction were searched. On a layer those were up to three sorts at what is left of the surface, and one attack on the inhibitor.", "known_errors": "Such calculations failed our test of whether they predict a measured selectivity. A kinetic rule, which we fixed beforehand, turned their energies into a call of growth on one surface, on the other, or with no selectivity. It was right for 22 of 50 published cases (44%), where always saying “no selectivity” is right for 25. Of the 25 selective cases it got 6 and had 3 backwards, and it called 9 of the other 25 selective. Where all the functionals agreed it was right for 19 of 38. On 24 further cases it got 11, as does that same guess. This tests the slabs, the energies and that rule together, and says nothing of any one energy's accuracy. The simpler comparisons of rates that are given here weren't tested themselves, and neither they nor the methods' agreement should be read as a forecast of whether or where a film grows. Each surface is one small, ideal patch, which is taken to stay as it is. A rate is that of the most reactive site that was found, however scarce, so a face with few such sites can seem as reactive as one with many. Steps, grain boundaries, dirt, later reactions, the precursor's decomposition in the gas and the growth of nuclei are left out, so a ratio of first steps' rates isn't a film's selectivity. This method's transition states missed our check against measurements: r²SCAN+rVV10 put 18 of 19, mostly of small molecules on silicon and metals, lower against the gas than experiments do, and was off by 0.38 eV on average (76% of their mean size, or 3.7 decades in a rate at 250 °C), and rev-vdW-DF2 by 0.30 eV (59%). A second check judged r²SCAN+rVV10's mean errors by pass marks that we fixed beforehand. Its measurements are mostly of small molecules, and its desorptions mostly of weakly bound ones, near 200 K. The 55 free-energy barriers to desorption from metals were 22% off, mostly too high, which passes, but is no better than guessing one value for all (rev-vdW-DF2 was 30% off, mostly too low, and misses). Without Au and Ag r²SCAN+rVV10's error is 32%, which would miss. The 31 on bare oxides and graphite were 18% off, which passes (rev-vdW-DF2 was 29% off, and misses). The 20 prefactors of desorption were 1.5 decades off, mostly too high, which only just passes, but is no better than guessing one value for all. The 16 free-energy barriers to a first reaction on metals were 26% off, mostly too low, which misses (rev-vdW-DF2 was 26% off, mostly too low, and misses). The 14 free-energy barriers to a layer's decomposition on metals were 51% off, mostly too high, which misses, and is no better than guessing one value for all (rev-vdW-DF2 was 50% off, and misses). The worst was four times too high, in a perfect layer that left its fragments no free site, and 3 more layers gave no value. The 10 chances that a precursor reacts at a collision were 4.2 decades off, too high in 8, which misses, and is no better than guessing one value for all (rev-vdW-DF2 was 4.0 decades off, too high in 8, and misses). About half of those references are our estimates from the dose that saturates a face, whereas the calculation is for its best site. The 12 chances that H₂ or CH₄ reacts at a collision with a metal were 1.6 decades off, too high in 12, which passes (rev-vdW-DF2 was 1.0 decades off, too high in 10, and passes). The 43 full layers' densities were 27% off, which misses. On metals the outcome was right for 42 of 43 molecules that react on heating, and 18 of 27 that leave whole, which misses. Another 5 of its slowest cases hadn't ended. No rate was checked for a precursor of Mo, Ru or Hf, on a native oxide, or for any precursor on a layer.", "definitions": "Energies are electronic ones, in eV, with no zero-point term. A binding energy, a top and a reaction energy count from the surface and the molecule apart, and are negative where they lie lower. A reaction's top is its highest saddle, or what stands in for one, and its products may lie higher still. Its barrier is that top above the whole molecule's bound state, as it's given. No barrier was searched between that state and the gas or a path's start, so the desorption barrier is taken as the binding's size. A reaction's values are those of the site where its path was followed, and its product may lie lower at another. A table of the fastest reaction's rates takes each method's own fastest at each temperature. But on a layer each reaction's way in from the gas was followed too, and gives the top where it's the harder step. A layer's loss counts from the intact layer, with any co-reactant apart. It's that of one of the better-held molecules, so a weaker one may go sooner, and the last ones later. A method that has no value for it is given r²SCAN+rVV10's in the fates. Those and the uptakes are a freshly dosed layer's, before any co-reactant. A star marks what is bound to the surface, and ·H a molecule or ligand that has taken up a hydrogen.", "rates": {"about": "Rates are by transition-state theory, from each named method's energies on r²SCAN+rVV10's structures, with a value for each temperature. The spread is the range of the methods' logarithms. rev-vdW-DF2 and optB88-vdW are close kin, so their agreement shows little. Gases are ideal, with their translation, rigid rotation, symmetry number and spin. Calculated vibrations are r²SCAN+rVV10's harmonic ones, of the whole molecule and of the surface's light atoms that it engages. A small imaginary one counts as real, and any under 50 cm⁻¹ is raised to that. Estimated vibrations come from a rule of ours, which turns a gas's rigid motions into soft vibrations and is fitted to calculated ones, so their prefactors are only typical ones. On 919 calculated states, most of them outside that fit, it misses the free energy's thermal part by 12% on average (about 13-fold in a rate at 280 °C), and by far more with bulky ligands, so it's shifted to match a like calculated state where there is one. For a bulky precursor that is bonded or reacting on an insulator's layer, that shift instead comes from fits of ours to how tightly its structure is held, made on about 4,000 calculated states. With each face left out in turn, they miss those states' thermal part by 5% on average (about threefold in a rate at 250 °C). They're less sure in the most crowded states, and at a top that is no saddle. On a conductor's layer the same fits are used, and are less sure, since they were made on insulators. They're corrected there by half of their mean miss on the clean face, for that precursor or else for others. Every site is taken to cover 0.2 nm², to match the calculated one, to ignore its neighbours and to trap each molecule that strikes it while it's empty. Desorption follows from that by detailed balance. “At once” marks a constant over kT/h, about 10¹³ s⁻¹, where this theory fails and no spread is given. A reaction's rate is how fast an unreacted site is converted for good, if that were its only reaction. A product can fall back until its by-product leaves, or until a further step uses it up, which is assumed to take a second. Only the time that a site spends unreacted is counted, so a rate can exceed that step's. A layer's group that leaves as a molecule counts as lost only once it's in the gas. An H atom that splits off an arriving molecule on a metal is assumed not to return. The rate includes the wait for a molecule, so it can't exceed the collisions, and methods that all reach that limit may still differ on the barrier. Tunnelling, other conformers and a weakly bound molecule's free gliding are left out, so the spread isn't the whole error. These are single steps on an ideal face, and not rates of growth.", "celsius": [150, 250, 350], "pressures_Pa": {"precursor": 10, "inhibitor": 100, "co-reactant": 100}}, "surfaces": {"Ru(0001)": {"is": "bare Ru(0001)", "work_function_eV": {"r²SCAN+rVV10": 5.15}}, "TiO₂": {"is": "amorphous TiO₂ with 4.1 OH per nm²", "note": "This is one patch of 1.5 nm² of one glass, whose sites differ from each other and from other patches'. It has a hollow about 5 Å deep. In r²SCAN+rVV10 its three water molecules gain 1.35, 1.05 and 0.44 eV in turn, so the last is too weakly bound to stay even in moist air, and the second would probably desorb in a hot, dry reactor.", "slab's_band_edges_from_the_vacuum_eV": {"r²SCAN+rVV10": {"highest_filled": -7.82, "lowest_empty": -4.6}, "HSE06-D3(BJ)": {"highest_filled": -8.55, "lowest_empty": -4.15}}}}, "precursor_on_the_clean_surfaces": {"Ru(0001)": {"cell": "1.01 nm², 64 atoms before the gas, 3×3 k-points and 510 eV", "doubts": ["Some of these results are doubtful; see the notes after them."], "whole_molecule": {"shortest_distances_Å": {"its Ru to the face's Ru": 2.56, "its C to the face's Ru": 2.14}, "its_most_stretched_bond": "Ru–C, by 114%", "bader_charge_of_the_bound_molecule_e": -0.38, "binding_energy_eV": {"r²SCAN+rVV10": -3.15, "rev-vdW-DF2": -2.7, "optB88-vdW": -2.62, "spread": "0.53 eV (17%)"}, "vibrations": "calculated", "desorption": {"log10_prefactor_per_second_at_250_C": 18.1, "log10_rate_constant_per_second": {"r²SCAN+rVV10": [-20.3, -13.0, -8.0], "rev-vdW-DF2": [-15.0, -8.6, -4.3], "optB88-vdW": [-14.0, -7.9, -3.7], "spread": [6.3, 5.1, 4.3]}}}, "fastest_reaction_by_r²SCAN+rVV10_at_250_C": {"equation": "Ru(EtCp)₂ → C₁₄H₁₇Ru* + H*, by C–H scission", "doubts": ["Its top is the highest structure on the lowest way through all that DFT's search calculated, and may be no true saddle.", "Some of these results are doubtful; see the notes after them."], "sort": "scission of one of its C–H bonds", "lengths_at_its_top_Å": {"C–H, parting": 1.44}, "bader_charge_of_the_gas's_atoms_at_its_end_e": -0.59, "barrier_eV": {"r²SCAN+rVV10": 0.21, "rev-vdW-DF2": 0.18, "optB88-vdW": 0.22, "spread": "0.04 eV (19%)"}, "reaction_energy_eV": {"r²SCAN+rVV10": -3.94, "rev-vdW-DF2": -3.44, "optB88-vdW": -3.31, "spread": "0.63 eV (16%)"}, "vibrations": "calculated", "log10_prefactor_per_second_at_250_C": 13.0, "notes_on_the_results": {"doubts": ["An approximate top stands in for its transition state, so its rate is rough.", "On its path the molecule comes near its periodic image, so the values include that contact."]}}, "log10_rate_of_the_fastest_reaction_per_site_per_second": {"r²SCAN+rVV10": [4.2, 4.1, 4.1], "rev-vdW-DF2": [4.2, 4.1, 4.1], "optB88-vdW": [4.2, 4.1, 4.1], "spread": [0.0, 0.0, 0.0]}, "other_reactions": [{"equation": "Ru(EtCp)₂ → Ru(EtCp)* + EtCp*", "no_result": "DFT followed it, but its top, its product or its rate was unsound, so its values are left out. As calculated it wasn't clearly faster than those that are given, though it might be."}], "notes_on_the_results": {"doubts": ["The bound molecule comes within 2.3 Å of its periodic image, so its energy includes that contact.", "The bound molecule has a bond far longer than in the gas (Ru–C, by 114%), so it's only loosely called whole. Its binding, and the barriers that count from it, are those of a molecule that has already opened or partly come apart."]}}}, "inhibitor_on_the_clean_surfaces": {"Ru(0001)": {"cell": "1.01 nm², 64 atoms before the gas, 3×3 k-points and 510 eV", "whole_molecule": {"shortest_distances_Å": {"its C to the face's Ru": 2.1}, "its_most_stretched_bond": "C–C, by 18%", "bader_charge_of_the_bound_molecule_e": -0.62, "binding_energy_eV": {"r²SCAN+rVV10": -3.57, "rev-vdW-DF2": -3.21, "optB88-vdW": -3.04, "spread": "0.53 eV (15%)"}, "vibrations": "calculated", "desorption": {"log10_prefactor_per_second_at_250_C": 18.8, "log10_rate_constant_per_second": {"r²SCAN+rVV10": [-23.7, -15.5, -10.0], "rev-vdW-DF2": [-19.3, -12.0, -7.1], "optB88-vdW": [-17.3, -10.4, -5.7], "spread": [6.4, 5.1, 4.3]}}}, "fastest_reaction_by_r²SCAN+rVV10_at_250_C": {"equation": "hexyne → C₆H₉* + H*, by C–H scission", "doubts": ["Some of these results are doubtful; see the notes after them."], "sort": "scission of one of its C–H bonds", "lengths_at_its_top_Å": {"C–H, parting": 1.59}, "bader_charge_of_the_gas's_atoms_at_its_end_e": -0.98, "barrier_eV": {"r²SCAN+rVV10": 0.36, "rev-vdW-DF2": 0.35, "optB88-vdW": 0.42, "spread": "0.07 eV (19%)"}, "top_eV": {"r²SCAN+rVV10": -3.21, "rev-vdW-DF2": -2.86, "optB88-vdW": -2.62, "spread": "0.59 eV (18%)"}, "vibrations": "calculated", "log10_prefactor_per_second_at_250_C": 13.2, "notes_on_the_results": {"doubts": ["By r²SCAN+rVV10 at 250 °C its H could return within a second, so its rate holds only if that H is carried off.", "Its reaction energy is that of a lower form of the product, to which no way was calculated."]}}, "log10_rate_of_the_fastest_reaction_per_site_per_second": {"r²SCAN+rVV10": [5.5, 5.4, 5.4], "rev-vdW-DF2": [5.5, 5.4, 5.4], "optB88-vdW": [5.5, 5.4, 5.4], "spread": [0.0, 0.0, 0.0]}}}, "inhibitor_layers": {"Ru(0001)": {"form": "a layer of C₆H₉ from hexyne, held by C–Ru bonds (hexyne → C₆H₉* + ½ H₂)", "molecules_in_the_cell": 5, "molecules_per_nm2": 3.2, "height_Å": 4.8, "bonds_to_the_face": {"C–Ru": {"for_each_molecule": 6.4, "mean_Å": 2.18}}, "share_of_the_face_hidden_from_above": 0.94, "widest_opening_from_above_Å": 0.9, "widest_opening_with_one_missing_Å": 1.8, "energy_of_adding_the_first_eV": {"r²SCAN+rVV10": -3.16, "rev-vdW-DF2": -2.88, "optB88-vdW": -2.71, "spread": "0.45 eV (14%)"}, "loss_by_H₂": {"equation": "C₆H₉* + H₂ → hexyne + H*", "doubts": ["Some of these results are doubtful; see the notes after them."], "note": "Its top isn't given, as no sound one was located.", "reaction_energy_with_the_by_product_in_the_gas_eV": {"r²SCAN+rVV10": 1.73, "rev-vdW-DF2": 1.53, "optB88-vdW": 1.47, "spread": "0.26 eV (15%)"}, "vibrations": "calculated", "log10_rate_per_molecule_per_second": {"r²SCAN+rVV10": [-13.5, -7.6, -4.6], "rev-vdW-DF2": [-9.5, -5.5, -3.0], "optB88-vdW": [-8.5, -4.9, -2.5], "spread": [5.0, 2.7, 2.1]}, "notes_on_the_results": {"doubts": ["One of its bonds parts where no saddle was located, so its saddle is that of another stage.", "The layer is crowded, in that its weakest molecule gains 1.7 eV less than a lone one in r²SCAN+rVV10. Any one molecule's loss can relieve that, so a fast loss may only thin the layer."]}}}, "TiO₂": {"form": "a layer of C₆H₁₁ from hexyne, held by C–O bonds, in place of some of the face's H (hexyne + H* → C₆H₁₁*)", "molecules_in_the_cell": 4, "molecules_per_nm2": 2.7, "height_Å": 3.6, "bonds_to_the_face": {"C–O": {"for_each_molecule": 1.0, "mean_Å": 1.36}, "C–Ti": {"for_each_molecule": 0.5, "mean_Å": 2.56}}, "share_of_the_face_hidden_from_above": 0.89, "widest_opening_from_above_Å": 1.6, "widest_opening_with_one_missing_Å": 5.2, "face's_protons_left_in_the_cell": {"O–H": 2}, "energy_of_adding_the_first_eV": {"r²SCAN+rVV10": -1.95, "rev-vdW-DF2": -1.87, "optB88-vdW": -2.06, "HSE06-D3(BJ)": -2.12, "ωB97M-V": -1.82, "spread": "0.30 eV (15%)"}, "loss_by_heat": {"equation": "C₆H₁₁O* + H* → C₆H₁₂O", "doubts": ["The C₆H₁₂O that leaves is the enol. The ketone wasn't searched, and may leave sooner.", "Some of these results are doubtful; see the notes after them."], "top_eV": {"r²SCAN+rVV10": 0.81, "rev-vdW-DF2": 0.79, "optB88-vdW": 0.78, "HSE06-D3(BJ)": 0.95, "ωB97M-V": 0.87, "spread": "0.17 eV (21%)"}, "note": "In r²SCAN+rVV10 its top is crossed far faster than this, and the rate is set by the escape of what leaves.", "reaction_energy_with_the_by_product_adsorbed_eV": {"r²SCAN+rVV10": 0.69, "rev-vdW-DF2": 0.69, "optB88-vdW": 0.66, "HSE06-D3(BJ)": 0.75, "ωB97M-V": 0.62, "spread": "0.13 eV (19%)"}, "reaction_energy_with_the_by_product_in_the_gas_eV": {"r²SCAN+rVV10": 2.08, "rev-vdW-DF2": 1.93, "optB88-vdW": 2.29, "HSE06-D3(BJ)": 2.23, "ωB97M-V": 2.22, "spread": "0.36 eV (17%)"}, "vibrations": "calculated", "log10_rate_per_molecule_per_second": {"r²SCAN+rVV10": [-4.7, -0.1, 3.0], "rev-vdW-DF2": [-3.0, 1.3, 4.1], "optB88-vdW": [-7.2, -2.2, 1.2], "HSE06-D3(BJ)": [-6.5, -1.6, 1.7], "ωB97M-V": [-6.3, -1.5, 1.8], "spread": [4.2, 3.5, 2.9]}, "notes_on_the_results": {"doubts": ["The step C₆H₁₁O* + H* → C₆H₁₂O uses up a cell's 2 remaining acidic H, so by itself it can take at most 2 of its 4 molecules, and only thins the layer.", "The layer is crowded, in that its weakest molecule gains 0.5 eV less than a lone one in r²SCAN+rVV10. Any one molecule's loss can relieve that, so a fast loss may only thin the layer."]}}, "loss_by_H₂": {"equation": "C₆H₁₁O* + H₂ → C₆H₁₂O + H*", "doubts": ["The C₆H₁₂O that leaves is the enol. The ketone wasn't searched, and may leave sooner.", "Some of these results are doubtful; see the notes after them."], "top_eV": {"r²SCAN+rVV10": 1.45, "rev-vdW-DF2": 1.51, "optB88-vdW": 1.54, "HSE06-D3(BJ)": 1.47, "ωB97M-V": 1.51, "spread": "0.09 eV (6%)"}, "reaction_energy_with_the_by_product_in_the_gas_eV": {"r²SCAN+rVV10": 2.09, "rev-vdW-DF2": 2.06, "optB88-vdW": 2.37, "HSE06-D3(BJ)": 2.08, "ωB97M-V": 1.98, "spread": "0.39 eV (19%)"}, "vibrations": "calculated", "log10_rate_per_molecule_per_second": {"r²SCAN+rVV10": [-17.0, -12.1, -9.1], "rev-vdW-DF2": [-16.5, -12.0, -9.3], "optB88-vdW": [-20.3, -14.8, -11.1], "HSE06-D3(BJ)": [-16.8, -12.0, -9.1], "spread": [3.8, 2.8, 2.0]}, "notes_on_the_results": {"doubts": ["The layer is crowded, in that its weakest molecule gains 0.5 eV less than a lone one in r²SCAN+rVV10. Any one molecule's loss can relieve that, so a fast loss may only thin the layer."]}}}}, "precursor_on_a_full_layer": {"Ru(0001)": {"cell": "1.57 nm², with 175 atoms in the slab and its layer, 2×2 k-points and a cutoff of 510 eV", "not_searched": ["No attack on the inhibitor was searched, since none of the usual sorts suits it and this precursor.", "The clean face's reaction Ru(EtCp)₂ → Ru(EtCp)* + EtCp* wasn't searched here."], "whole_molecule": {"shortest_distances_Å": {"its H to an inhibitor's H": 2.15}, "height_of_its_Ru_above_the_undisturbed_layer's_highest_heavy_atom_Å": 2.7, "bader_charge_of_the_bound_molecule_e": 0.01, "binding_energy_eV": {"r²SCAN+rVV10": -0.77, "rev-vdW-DF2": -0.66, "optB88-vdW": -0.92, "spread": "0.26 eV (34%)"}, "vibrations": "estimated", "desorption": {"log10_prefactor_per_second_at_250_C": 18.2, "log10_rate_constant_per_second": {"r²SCAN+rVV10": [10.4, 11.9, 12.9], "rev-vdW-DF2": [11.7, 12.9, "at once"], "optB88-vdW": [8.6, 10.4, 11.7], "spread": [3.1, 2.5, null]}}}, "fastest_reaction_by_r²SCAN+rVV10_at_250_C": {"equation": "Ru(EtCp)₂ → C₁₄H₁₇Ru* + H*, by C–H scission", "doubts": ["Some of these results are doubtful; see the notes after them."], "sort": "scission of one of its C–H bonds", "lengths_at_its_top_Å": {"C–H, parting": 1.52}, "barrier_eV": {"r²SCAN+rVV10": 1.98, "rev-vdW-DF2": 2.14, "optB88-vdW": 2.18, "spread": "0.20 eV (10%)"}, "top_eV": {"r²SCAN+rVV10": 1.21, "rev-vdW-DF2": 1.48, "optB88-vdW": 1.26, "spread": "0.27 eV (22%)"}, "reaction_energy_eV": {"r²SCAN+rVV10": 0.69, "rev-vdW-DF2": 1.02, "optB88-vdW": 0.8, "spread": "0.33 eV (48%)"}, "vibrations": "estimated", "log10_prefactor_per_second_at_250_C": 12.6, "notes_on_the_results": {"doubts": ["By r²SCAN+rVV10 at 250 °C its H could return within a second, so its rate holds only if that H is carried off.", "Its saddle wasn't followed down to the reactants and the products."]}}, "log10_rate_of_the_fastest_reaction_per_site_per_second": {"r²SCAN+rVV10": [-14.7, -12.2, -10.5], "rev-vdW-DF2": [-17.8, -14.8, -12.7], "optB88-vdW": [-15.3, -12.7, -10.9], "spread": [3.1, 2.6, 2.2]}}, "TiO₂": {"note": "These take the layer as given, though r²SCAN+rVV10 doesn't show it to stay at 250 or 350 °C.", "cell": "1.46 nm², with 181 atoms in the slab and its layer, 1×1 k-points and a cutoff of 540 eV", "not_searched": ["The clean face's reaction Ru(EtCp)₂ → Ru(EtCp)* + EtCp* wasn't searched here."], "whole_molecule": {"shortest_distances_Å": {"its C to an inhibitor's H": 2.59}, "height_of_its_Ru_above_the_undisturbed_layer's_highest_heavy_atom_Å": 1.7, "bader_charge_of_the_bound_molecule_e": 0.0, "binding_energy_eV": {"r²SCAN+rVV10": -0.68, "rev-vdW-DF2": -0.59, "optB88-vdW": -0.91, "HSE06-D3(BJ)": -0.7, "spread": "0.32 eV (47%)"}, "vibrations": "estimated", "desorption": {"log10_prefactor_per_second_at_250_C": 18.2, "log10_rate_constant_per_second": {"r²SCAN+rVV10": [11.4, 12.7, "at once"], "rev-vdW-DF2": [12.6, "at once", "at once"], "optB88-vdW": [8.7, 10.5, 11.8], "HSE06-D3(BJ)": [11.2, 12.6, "at once"], "spread": [3.9, null, null]}}}, "log10_rate_of_the_fastest_reaction_per_site_per_second": {"r²SCAN+rVV10": [-32.1, -26.4, -22.6], "rev-vdW-DF2": [-32.9, -27.1, -23.1], "optB88-vdW": [-27.3, -22.6, -19.3], "HSE06-D3(BJ)": [-35.6, -29.3, -25.0], "spread": [8.3, 6.7, 5.7]}, "other_reactions": [{"equation": "O–H* + Ru(EtCp)₂ → O–Ru(EtCp)* + EtCpH", "doubts": ["Some of these results are doubtful; see the notes after them."], "r²SCAN+rVV10": {"top_eV": 2.66, "reaction_energy_with_the_by_product_in_the_gas_eV": 2.12}, "notes_on_the_results": {"doubts": ["Its saddle wasn't followed down to the reactants and the products.", "Other bonds changed too, or an inhibitor was pushed up, and the energies include that."]}}]}}, "precursor_on_a_layer_with_one_molecule_missing": {"Ru(0001)": {"cell": "1.57 nm², with 160 atoms in the slab and its layer, 2×2 k-points and a cutoff of 510 eV", "not_searched": ["No attack on the inhibitor was searched, since none of the usual sorts suits it and this precursor.", "The clean face's reaction Ru(EtCp)₂ → Ru(EtCp)* + EtCp* wasn't searched here."], "whole_molecule": {"shortest_distances_Å": {"its H to an inhibitor's H": 2.1}, "height_of_its_Ru_above_the_undisturbed_layer's_highest_heavy_atom_Å": 3.0, "bader_charge_of_the_bound_molecule_e": 0.01, "binding_energy_eV": {"r²SCAN+rVV10": -0.76, "rev-vdW-DF2": -0.66, "optB88-vdW": -0.93, "spread": "0.27 eV (36%)"}, "vibrations": "estimated", "desorption": {"log10_prefactor_per_second_at_250_C": 18.2, "log10_rate_constant_per_second": {"r²SCAN+rVV10": [10.5, 12.0, 13.0], "rev-vdW-DF2": [11.7, 13.0, "at once"], "optB88-vdW": [8.5, 10.3, 11.6], "spread": [3.2, 2.7, null]}}}, "fastest_reaction_by_r²SCAN+rVV10_at_250_C": {"equation": "Ru(EtCp)₂ → C₁₄H₁₇Ru* + H*, by C–H scission", "doubts": ["Some of these results are doubtful; see the notes after them."], "sort": "scission of one of its C–H bonds", "lengths_at_its_top_Å": {"C–H, parting": 1.55}, "barrier_eV": {"r²SCAN+rVV10": 0.94, "rev-vdW-DF2": 1.08, "optB88-vdW": 1.21, "spread": "0.27 eV (29%)"}, "top_eV": {"r²SCAN+rVV10": 0.17, "rev-vdW-DF2": 0.42, "optB88-vdW": 0.28, "spread": "0.25 eV (147%)"}, "reaction_energy_eV": {"r²SCAN+rVV10": -0.44, "rev-vdW-DF2": -0.18, "optB88-vdW": -0.35, "spread": "0.26 eV (59%)"}, "vibrations": "estimated", "log10_prefactor_per_second_at_250_C": 12.7, "notes_on_the_results": {"doubts": ["By r²SCAN+rVV10 at 250 °C its H could return within a second, so its rate holds only if that H is carried off."]}}, "log10_rate_of_the_fastest_reaction_per_site_per_second": {"r²SCAN+rVV10": [-2.3, -2.2, -2.1], "rev-vdW-DF2": [-5.2, -4.5, -4.0], "optB88-vdW": [-3.5, -3.2, -2.9], "spread": [2.9, 2.3, 1.9]}}, "TiO₂": {"note": "These take the layer as given, though r²SCAN+rVV10 doesn't show it to stay at 250 or 350 °C.", "cell": "1.46 nm², with 165 atoms in the slab and its layer, 1×1 k-points and a cutoff of 540 eV", "not_searched": ["The clean face's reaction Ru(EtCp)₂ → Ru(EtCp)* + EtCp* wasn't searched here."], "whole_molecule": {"shortest_distances_Å": {"its H to an inhibitor's C": 2.54}, "height_of_its_Ru_above_the_undisturbed_layer's_highest_heavy_atom_Å": 0.0, "bader_charge_of_the_bound_molecule_e": 0.02, "binding_energy_eV": {"r²SCAN+rVV10": -1.08, "rev-vdW-DF2": -0.95, "optB88-vdW": -1.38, "HSE06-D3(BJ)": -1.18, "spread": "0.43 eV (40%)"}, "vibrations": "estimated", "desorption": {"log10_prefactor_per_second_at_250_C": 18.2, "log10_rate_constant_per_second": {"r²SCAN+rVV10": [6.7, 8.9, 10.4], "rev-vdW-DF2": [8.2, 10.2, 11.4], "optB88-vdW": [3.1, 6.0, 8.0], "HSE06-D3(BJ)": [5.6, 8.0, 9.6], "spread": [5.1, 4.2, 3.4]}}}, "log10_rate_of_the_fastest_reaction_per_site_per_second": {"r²SCAN+rVV10": [-14.5, -12.0, -10.3], "rev-vdW-DF2": [-15.6, -13.0, -11.1], "optB88-vdW": [-10.6, -7.7, -6.7], "HSE06-D3(BJ)": [-17.0, -14.0, -12.0], "spread": [6.4, 6.3, 5.3]}, "other_reactions": [{"equation": "O–[C₆H₁₁]* + Ru(EtCp)₂ → O–Ru(EtCp)* + [C₆H₁₁]EtCp, where the inhibitor's group is in square brackets", "doubts": ["Some of these results are doubtful; see the notes after them."], "r²SCAN+rVV10": {"top_eV": 1.22, "reaction_energy_with_the_by_product_in_the_gas_eV": 1.81}, "notes_on_the_results": {"doubts": ["Its saddle wasn't followed down to the reactants and the products.", "Other bonds changed too, or an inhibitor was pushed up, and the energies include that."]}}]}}, "comparison": {"about": "These are calculated steps on ideal slabs, and no forecast of whether or where a film grows, even where the methods agree. A rule that we built on such steps called 22 of 50 published cases of selective deposition rightly (44%), where always saying “no selectivity” gets 25. What follows comes from the same states as the rates above. The precursor's uptake is how often an empty site gains it for at least a second. Where the bound molecule stays that long, every collision is assumed to count, less any that a calculated saddle before that state turns back. Otherwise it's the collisions times the chance of its likeliest reaction that leaves its central atom there. It has a range where a product can fall back or carry that atom off, or where the whole molecule, if it ignored its neighbours, would fill most sites but leaves within a second, as the further step that uses that state up takes a second or no time. Where r²SCAN+rVV10 has a by-product leave within that second, its calculated exit is the further step, and gives no range. By our own criterion the inhibitor stays where a lone molecule takes the layer's form within 100 s at 100 Pa, and then can't return to the gas within a second. A form that loses an H to a metal, or an acidic one to a bare metallic nitride's N or a metal's adsorbed O (whose hop to the metal is assumed), stays instead unless it's over 0.2 eV uphill in free energy, with that H adsorbed or gone as H₂ at 0.1 Pa, and always where we lack the H's energy. The layer is then taken to be complete, unless heat removes one of its molecules, or takes one over the top of a scission on a metal (other than a β hydrogen's), within a second, which may only thin it, and the precursor then has no rate. Nor has it where a form that wouldn't last crosses such a top, or loses one of two fragments other than H, sooner than it returns to the gas. Otherwise, where no form stays the surface is taken to be clean, though a few molecules may still break there, and where only another form does, whose layer wasn't calculated, the precursor has no rate. A layer is full by our own cut-off on what a further molecule gains, and a missing molecule's site is as it was before the inhibitor came. Further bonds, cross-links and reactions of a molecule's leftover ligands are left out, and only a few sorts of loss were searched. A form that has given off a by-product is assumed not to return, though on a hydroxylated oxide it might, by taking a neighbouring OH's proton.", "the_inhibitor's_fate": {"Ru(0001)": {"note": "These leave out its decomposition, which has no calculated rate.", "r²SCAN+rVV10": ["stays unless it decomposes", "stays unless it decomposes", "stays unless it decomposes"], "rev-vdW-DF2": ["stays unless it decomposes", "stays unless it decomposes", "stays unless it decomposes"], "optB88-vdW": ["stays unless it decomposes", "stays unless it decomposes", "stays unless it decomposes"]}, "TiO₂": {"r²SCAN+rVV10": ["stays", "has no known fate (its layer's energies and a lone molecule's disagree)", "has no known fate (its layer's energies and a lone molecule's disagree)"], "rev-vdW-DF2": ["has no known fate (its layer's energies and a lone molecule's disagree)", "has no known fate (its layer's energies and a lone molecule's disagree)", "has no known fate (its layer's energies and a lone molecule's disagree)"], "optB88-vdW": ["has no known fate (its layer's energies and a lone molecule's disagree)", "has no known fate (its layer's energies and a lone molecule's disagree)", "has no known fate (its layer's energies and a lone molecule's disagree)"], "HSE06-D3(BJ)": ["stays", "stays", "has no known fate (its layer's energies and a lone molecule's disagree)"], "ωB97M-V": ["reacts too slowly to stay", "doesn't stay by the paths that were found", "doesn't stay by the paths that were found"]}}, "log10_of_the_precursor's_uptake_on_Ru(0001)_over_that_on_TiO₂": {"without the inhibitor": {"r²SCAN+rVV10": ["0.0 to 13.8", 11.3, 9.8], "rev-vdW-DF2": [14.1, 11.6, 10.2], "optB88-vdW": ["0.0 to 10.8", 9.4, 8.0], "spread": [14.1, 2.2, 2.2]}}, "at_250_C": {"the inhibitor": "By r²SCAN+rVV10, on Ru(0001) the inhibitor stays unless it decomposes, and on TiO₂ it has no known fate (its layer's energies and a lone molecule's disagree). On Ru(0001) one more molecule would still lower the free energy, by about 0.1 eV, so a real layer may be denser, and may block better. On Ru(0001) no rate is given for the layer's loss by heat. By HSE06-D3(BJ), on TiO₂ it stays. By ωB97M-V, on TiO₂ it doesn't stay by the paths that were found. The film's own surface is like Ru(0001), so in this model further doses of the inhibitor would fare on the film as they do there.", "without the inhibitor": "By r²SCAN+rVV10, on Ru(0001) the precursor binds by 3.2 eV and stays, and is assumed to be taken up at every collision, which is an upper limit, as any barrier on its way in is left out. On Ru(0001) its bound state already has a bond far longer than in the gas, and so is partly reacted. On TiO₂ the precursor is taken up by reacting (O–H* + Ru(EtCp)₂ → O–Ru(EtCp)* + EtCpH), at about 10^-7 s⁻¹. Its calculated uptake is at least tenfold faster on Ru(0001) by all 3 methods."}}, "run_times": {"about": "Measured hours of all the calculations that this pair draws on, most of which other records share. A card is a GPU.", "programs": ["dft", "dft", "PET-MAD-S 1.6.0", "dft-python", "simple-dftd3 1.7"], "r²SCAN+rVV10": {"core_hours": 2266.79, "card_hours": 2.3}, "rev-vdW-DF2": {"core_hours": 178.58}, "optB88-vdW": {"core_hours": 189.46}, "HSE06-D3(BJ)": {"core_hours": 77.48, "card_hours": 0.26}, "ωB97M-V": {"core_hours": 29.72, "card_hours": 0.32}, "searches, and other runs": {"core_hours": 752.9, "card_hours": 0.3}}}